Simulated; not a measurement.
{"formula": "K2Os(OH)6", "space_group": "P-1", "property": "refractive index and optical absorption", "method": {"name": "r²SCAN by independent particles, moved to HSE06's gap, without excitons, local fields, phonons or spin–orbit coupling", "program": "dft", "known_error": "We have no test on magnets, and in our tests on 54 other crystals with direct gaps over 1.2 eV, it missed the refractive index measured below the gap by 3% on average."}, "notes": ["Spin–orbit coupling, which is left out, may change the gap and this spectrum.", "The onsets share the error of HSE06's gap. In our one test on a magnet of a 4d or 5d metal HSE06's gap was about 2 eV wider than the measured one, and in 44 magnetic insulators of 3d metals it missed by 0.7 eV on average.", "The remaining notes are on the crystal's structure and ground state.", "The magnetic orders were compared without spin–orbit coupling, which is strong on Os, and can change which is lowest.", "r²SCAN can choose the wrong magnetic order, or give one to a crystal that really has none."], "caution": "Some of these results are doubtful; see the notes after them.", "values": {"refractive_index_at_long_wavelengths": 1.74, "electronic_permittivity": 3.04, "refractive_index_at_589_nm": 1.79, "refractive_index_at_589_nm_by_polarisation": {"nearly perpendicular to the bc plane": 1.76, "at 50° from c": 1.78, "at 28° from b": 1.83}, "birefringence_at_long_wavelengths": 0.051, "birefringence_at_589_nm": 0.075, "abbe_number": null, "onset_of_direct_absorption_at_1_per_μm_eV": 2.44, "onset_above_band_gap_eV": 0.12, "onset_of_direct_absorption_at_10_per_μm_eV": 3.53, "direct_absorption_at_589_nm_per_μm": 0, "efficiency_of_an_ideal_solar_cell_0.5_μm_thick_by_direct_absorption_percent": 8.3}, "structure": {"cell": {"a": 5.23, "b": 5.605, "c": 5.649, "alpha": 68.47, "beta": 77.14, "gamma": 83.74}, "sites": [["K", "2i", 0.2583, 0.3538, 0.3101], ["Os", "1a", 0, 0, 0], ["O", "2i", 0.1952, 0.8706, 0.2995], ["O", "2i", 0.2101, 0.7584, 0.8308], ["O", "2i", 0.2685, 0.2689, 0.8049], ["H", "2i", 0.207, 0.8249, 0.6452], ["H", "2i", 0.2238, 0.4302, 0.8363], ["H", "2i", 0.3809, 0.8378, 0.237]], "relaxed_in": "r²SCAN", "starting_structure": "a calculated one from the Open Quantum Materials Database"}, "ground_state": {"method": "r²SCAN", "program": "dft", "energy_above_hull_meV_per_atom": 30, "magnetic_order": "antiferromagnetic"}, "notes_on_the_results": {"notes": ["Every transition is moved up by 1.41 eV, which makes the least direct gap 2.40 eV, as in HSE06. The band gap in HSE06 is 2.32 eV, and without phonons nothing is absorbed between the two.", "The transition across r²SCAN's least direct gap is forbidden or nearly so: its Kane energy 2|p|²/m is under 0.01 eV. No transition at that point up to 3.0 eV higher has a mean Kane energy of 1 eV.", "Some polarisation reaches 1 per μm at 2.42 eV, and at 3.32 eV all of them do, a spread of 0.90 eV. The first polarisation lies at 9° from c and the last at 10° from c, 19° apart. In between, the strongest absorption falls back to 0.37 per μm, at 2.98 eV.", "Up to 9 eV, the mean ε₂, smoothed by 0.1 eV, has peaks of 0.18 at 2.5 eV, 0.63 at 3.5 eV, 3.9 at 5.8 eV and 3.8 at 9.0 eV.", "The mean index rises by 0.0103 from 656 to 486 nm, for an Abbe number of 76.8, which doesn't count, since the crystal absorbs at or near those wavelengths.", "The mean indices, the absorption, its onsets and the efficiency are from n and k averaged over the three principal polarisations, whose permittivities are the eigenvalues of the complex tensor. The electronic permittivity is the mean of those eigenvalues in the static limit, and so needn't be the mean index squared.", "Sunlight (AM1.5G) offers 8.6 mA/cm² above the band gap of 2.32 eV, of which a film 500 nm thick on a mirror, with no reflection at its front, absorbs 4.5 by direct transitions. With only the radiative loss of a perfect absorber with that gap, a film's efficiency would be 8.3%. That is as uncertain as the absorption near the edge.", "The shift exceeds the gap that it corrects, so the strength of the absorption near the edge is uncertain. Where that absorption is strong, the index is uncertain too, even at long wavelengths. In a magnet one shift for all transitions is crude, and those within an ion's own shell, which colour many such crystals, are missing. If p, d or f levels of Os form a band edge, spin–orbit coupling mixes them, which can brighten a weak or forbidden transition, though not one that parity forbids, and can shrink the spread between polarisations.", "The remaining notes are on the crystal's structure and ground state.", "The crystal's relaxation began in space group R-3 with 15 atoms in the primitive cell, and didn't keep that symmetry.", "Without a U, the gap in r²SCAN of a compound with moments on an open d shell can be several times too narrow.", "By the formula's charges, its Os has four 5d electrons, and in an octahedron spin–orbit coupling usually leaves such an ion with no moment (J = 0). So the real crystal may well have no moments on Os, and no order of them. In our tests K₂OsBr₆ and Ba₂YIrO₆ kept their moments even with the coupling, though both are really non-magnetic (Warzanowski et al., doi:10.1103/PhysRevB.108.125120, 2023; and Hammerath et al., arXiv:1707.06027, 2017)."]}, "run_times": {"this_property": ["HSE06 single point with band energies (30 atoms, 32 k-points, bands at 4 k-points, spin-polarised): 1.8 min on 16 vCPUs (Intel Xeon).", "PBEsol+U single point (30 atoms, 12 k-points, spin-polarised): 21 s on 4 vCPUs (Intel Xeon).", "PBEsol+U single point (30 atoms, 12 k-points, spin-polarised): 7 s on 16 vCPUs (Intel Xeon).", "PBEsol+U search for the lowest filling of the orbitals (30 atoms, 12 k-points, spin-polarised, light settings): 52 s on 4 vCPUs (Intel Xeon).", "HSE06 single point with band energies (30 atoms, 32 k-points, bands at 4 k-points, spin-polarised): 9.6 min on 16 vCPUs (Intel Xeon).", "r²SCAN single point with independent-particle optics, 2 runs (30 atoms, 144 k-points, spin-polarised): 4.3 min (1 k-point for the optics, 47 empty bands) and 83 min (83 empty bands, k·p interpolation between the k-points) on 4 vCPUs (Intel Xeon).", "Together these used 9.0 vCPU-hours."]}}